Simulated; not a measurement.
{"series": "Short-range repulsion between Rh and another atom", "what_changes": "the other atom's element", "about": "These values are gathered from the members' own records, and the series may have further members that aren't given here. A pair of members is compared in the methods that have both. The methods disagree on it if two put it in opposite orders, each by more than any stated margin, and it's otherwise too close to tell if one is within that margin. Signs are counted likewise. A percentage is null where the mean size is within the margin. Agreement between methods doesn't show that they're right.", "quantities": [{"quantity": "the closest approach at 10 eV, in Å", "methods_and_checks": [{"for": ["H", "He", "Li", "Be", "B", "C", "N", "O", "F", "Ne", "Na", "Mg", "Al", "Si", "P", "S", "Cl", "Ar", "K", "Ca", "Sc", "Ti", "V", "Cr", "Mn", "Fe", "Co", "Ni", "Cu", "Zn", "Ga", "Ge", "As", "Se", "Br", "Kr", "Rb", "Sr", "Y", "Zr", "Nb", "Mo", "Ru", "Rh", "Pd", "Ag", "Cd", "In", "Sb", "Te", "I", "Xe", "Cs", "Ba", "La", "Lu", "Hf", "Ta", "W", "Re", "Os", "Ir", "Pt", "Au", "Hg", "Tl", "Pb", "Bi"], "about": "All-electron calculations in PySCF, spin-unrestricted, with scalar relativity (spin-free X2C), Gaussian nuclei, density fitting and no spin–orbit coupling. The basis is Dyall's uncontracted all-electron triple-zeta one, to which we added even-tempered diffuse functions, and d and f functions in its gaps. It has no counterpoise correction. Of the functionals, r²SCAN is the main one, and only ωB97M-V has a term for dispersion. At each distance r²SCAN searched the spins and the numbers of filled σ, π, δ and φ orbitals, in the like double-zeta basis, with real orbitals and the symmetry C2v. It moved one electron at a time, tried the neighbouring distances' configurations and orbitals, and tried opposite spins on the two atoms. The other methods ranked up to twelve of its configurations within 2 eV of its lowest, in that basis. Its own lowest few and each of theirs were then run in the triple-zeta basis, where each method gives its lowest. They all start from r²SCAN's orbitals, so they can miss a state that it puts higher or lacks, as where Hartree–Fock would part the two spins further, or slide into another of the same symmetry. No solution's stability was tested, so one may be a saddle point, and too high. For each free atom, up to eight within 2 eV were run in every method. A d-block atom was also run from every high-spin filling of its s and d orbitals, and of their hybrids. Under about 100 eV, Hartree–Fock then made a like search of its own for the pair, and gives the lower of its two results. MP2 and CCSD(T) weren't run on that search's states. The turning point of a head-on collision with that energy in the centre-of-mass frame, by interpolating each method's energies. MP2 and CCSD(T) freeze the inner shells of heavy pairs. Hartree–Fock has no correlation, so it's also tallied apart. Pairs of noble gases missed our check against 26 curves of 14 pairs, which were fitted to the scattering of fast beams between 1954 and 1974, and mostly come from one review (Leonas, Sov. Phys. Usp. 15, 266 (1973)). At the middles of those curves, from 0.4 to 78 eV, r²SCAN's closest approach is off by a mean 5.4% (the mark was 5%, the signed mean is +3.7% and the worst 13%), CCSD(T)'s by 5.4% and the ZBL formula's by 9.7%. In its changes between pairs, of a mean 0.61 Å, r²SCAN is off by 21% (the mark was a third), with the right sign in 219 of the 222 over 0.1 Å. Other pairs are unchecked."}, {"for": ["Tc"], "about": "All-electron calculations in PySCF, spin-unrestricted, with scalar relativity (spin-free X2C), Gaussian nuclei, density fitting and no spin–orbit coupling. The basis is Dyall's uncontracted all-electron triple-zeta one, to which we added even-tempered diffuse functions, and d and f functions in its gaps. It has no counterpoise correction. Of the functionals, r²SCAN is the main one, and only ωB97M-V has a term for dispersion. At each distance r²SCAN searched the spins and the numbers of filled σ, π, δ and φ orbitals, in the like double-zeta basis, with real orbitals and the symmetry C2v. It moved one electron at a time, tried the neighbouring distances' configurations and orbitals, and tried opposite spins on the two atoms. The other methods ranked up to twelve of its configurations within 2 eV of its lowest, in that basis. Its own lowest few and each of theirs were then run in the triple-zeta basis, where each method gives its lowest. They all start from r²SCAN's orbitals, so they can miss a state that it puts higher or lacks, as where Hartree–Fock would part the two spins further, or slide into another of the same symmetry. No solution's stability was tested, so one may be a saddle point, and too high. For each free atom, up to eight within 2 eV were run in every method. A d-block atom was also run from every high-spin filling of its s and d orbitals, and of their hybrids. Under about 100 eV, Hartree–Fock then made a like search of its own for the pair, and gives the lower of its two results. MP2 and CCSD(T) weren't run on that search's states. Since r²SCAN doesn't keep Tc's d⁵s², every method, with MP2 and CCSD(T), was also run under about 15 eV from the free atoms' Hartree–Fock orbitals, with Tc in that state and any spins opposed, and gives its lowest result. The turning point of a head-on collision with that energy in the centre-of-mass frame, by interpolating each method's energies. MP2 and CCSD(T) freeze the inner shells of heavy pairs. Hartree–Fock has no correlation, so it's also tallied apart. Pairs of noble gases missed our check against 26 curves of 14 pairs, which were fitted to the scattering of fast beams between 1954 and 1974, and mostly come from one review (Leonas, Sov. Phys. Usp. 15, 266 (1973)). At the middles of those curves, from 0.4 to 78 eV, r²SCAN's closest approach is off by a mean 5.4% (the mark was 5%, the signed mean is +3.7% and the worst 13%), CCSD(T)'s by 5.4% and the ZBL formula's by 9.7%. In its changes between pairs, of a mean 0.61 Å, r²SCAN is off by 21% (the mark was a third), with the right sign in 219 of the 222 over 0.1 Å. Other pairs are unchecked."}], "members": [{"member": "H", "r²SCAN": 0.874, "LDA": 0.863, "PBE0": 0.874, "ωB97M-V": 0.873, "Hartree–Fock": 0.902, "MP2": 0.87, "CCSD(T)": 0.873}, {"member": "He", "r²SCAN": 1.071, "LDA": 1.041, "PBE0": 1.068, "ωB97M-V": 1.067, "Hartree–Fock": 1.112, "MP2": 1.06, "CCSD(T)": 1.069}, {"member": "Li", "r²SCAN": 1.143, "LDA": 1.106, "PBE0": 1.143, "ωB97M-V": 1.137, "Hartree–Fock": 1.218, "MP2": 1.124, "CCSD(T)": 1.139}, {"member": "Be", "r²SCAN": 1.177, "LDA": 1.145, "PBE0": 1.18, "ωB97M-V": 1.18, "Hartree–Fock": 1.23, "MP2": 1.169, "CCSD(T)": 1.187}, {"member": "B", "r²SCAN": 1.12, "LDA": 1.099, "PBE0": 1.121, "ωB97M-V": 1.118, "Hartree–Fock": 1.163, "MP2": 1.11, "CCSD(T)": 1.123}, {"member": "C", "r²SCAN": 1.104, "LDA": 1.084, "PBE0": 1.104, "ωB97M-V": 1.103, "Hartree–Fock": 1.144, "MP2": 1.095, "CCSD(T)": 1.106}, {"member": "N", "r²SCAN": 1.141, "LDA": 1.113, "PBE0": 1.14, "ωB97M-V": 1.139, "Hartree–Fock": 1.211, "MP2": 1.128, "CCSD(T)": 1.14}, {"member": "O", "r²SCAN": 1.185, "LDA": 1.16, "PBE0": 1.188, "ωB97M-V": 1.189, "Hartree–Fock": 1.241, "MP2": 1.179, "CCSD(T)": 1.191}, {"member": "F", "r²SCAN": 1.26, "LDA": 1.231, "PBE0": 1.263, "ωB97M-V": 1.264, "Hartree–Fock": 1.313, "MP2": 1.255, "CCSD(T)": 1.262}, {"member": "Ne", "r²SCAN": 1.432, "LDA": 1.397, "PBE0": 1.43, "ωB97M-V": 1.426, "Hartree–Fock": 1.473, "MP2": 1.427, "CCSD(T)": 1.432}, {"member": "Na", "r²SCAN": 1.455, "LDA": 1.416, "PBE0": 1.459, "ωB97M-V": 1.452, "Hartree–Fock": 1.522, "MP2": 1.445, "CCSD(T)": 1.451}, {"member": "Mg", "r²SCAN": 1.474, "LDA": 1.443, "PBE0": 1.48, "ωB97M-V": 1.481, "Hartree–Fock": 1.537, "MP2": 1.469, "CCSD(T)": 1.478}, {"member": "Al", "r²SCAN": 1.419, "LDA": 1.391, "PBE0": 1.423, "ωB97M-V": 1.418, "Hartree–Fock": 1.488, "MP2": 1.402, "CCSD(T)": 1.419}, {"member": "Si", "r²SCAN": 1.396, "LDA": 1.369, "PBE0": 1.399, "ωB97M-V": 1.397, "Hartree–Fock": 1.463, "MP2": 1.38, "CCSD(T)": 1.397}, {"member": "P", "r²SCAN": 1.404, "LDA": 1.371, "PBE0": 1.406, "ωB97M-V": 1.403, "Hartree–Fock": 1.482, "MP2": 1.384, "CCSD(T)": 1.402}, {"member": "S", "r²SCAN": 1.41, "LDA": 1.38, "PBE0": 1.413, "ωB97M-V": 1.414, "Hartree–Fock": 1.479, "MP2": 1.396, "CCSD(T)": 1.414}, {"member": "Cl", "r²SCAN": 1.446, "LDA": 1.414, "PBE0": 1.45, "ωB97M-V": 1.454, "Hartree–Fock": 1.52, "MP2": 1.435, "CCSD(T)": 1.452}, {"member": "Ar", "r²SCAN": 1.561, "LDA": 1.516, "PBE0": 1.563, "ωB97M-V": 1.566, "Hartree–Fock": 1.642, "MP2": 1.545, "CCSD(T)": 1.566}, {"member": "K", "r²SCAN": 1.492, "LDA": 1.453, "PBE0": 1.496, "ωB97M-V": 1.498, "Hartree–Fock": 1.609, "MP2": 1.474, "CCSD(T)": 1.502}, {"member": "Ca", "r²SCAN": 1.431, "LDA": 1.402, "PBE0": 1.44, "ωB97M-V": 1.449, "Hartree–Fock": 1.543, "MP2": 1.423, "CCSD(T)": 1.452}, {"member": "Sc", "r²SCAN": 1.376, "LDA": 1.346, "PBE0": 1.382, "ωB97M-V": 1.39, "Hartree–Fock": 1.467, "MP2": 1.355, "CCSD(T)": 1.385}, {"member": "Ti", "r²SCAN": 1.373, "LDA": 1.338, "PBE0": 1.378, "ωB97M-V": 1.386, "Hartree–Fock": 1.477, "MP2": 1.346, "CCSD(T)": 1.381}, {"member": "V", "r²SCAN": 1.381, "LDA": 1.344, "PBE0": 1.385, "ωB97M-V": 1.389, "Hartree–Fock": 1.495, "MP2": 1.343, "CCSD(T)": 1.381}, {"member": "Cr", "r²SCAN": 1.411, "LDA": 1.368, "PBE0": 1.421, "ωB97M-V": 1.42, "Hartree–Fock": 1.568, "MP2": 1.365, "CCSD(T)": 1.406}, {"member": "Mn", "r²SCAN": 1.432, "LDA": 1.381, "PBE0": 1.45, "ωB97M-V": 1.458, "Hartree–Fock": 1.607, "MP2": 1.382, "CCSD(T)": 1.45}, {"member": "Fe", "r²SCAN": 1.427, "LDA": 1.38, "PBE0": 1.443, "ωB97M-V": 1.45, "Hartree–Fock": 1.595, "MP2": 1.356, "CCSD(T)": 1.439}, {"member": "Co", "r²SCAN": 1.434, "LDA": 1.389, "PBE0": 1.448, "ωB97M-V": 1.456, "Hartree–Fock": 1.602, "MP2": 1.398, "CCSD(T)": 1.446}, {"member": "Ni", "r²SCAN": 1.456, "LDA": 1.418, "PBE0": 1.467, "ωB97M-V": 1.472, "Hartree–Fock": 1.607, "MP2": 1.439, "CCSD(T)": 1.464}, {"member": "Cu", "r²SCAN": 1.499, "LDA": 1.468, "PBE0": 1.513, "ωB97M-V": 1.512, "Hartree–Fock": 1.601, "MP2": 1.489, "CCSD(T)": 1.508}, {"member": "Zn", "r²SCAN": 1.552, "LDA": 1.522, "PBE0": 1.562, "ωB97M-V": 1.562, "Hartree–Fock": 1.629, "MP2": 1.545, "CCSD(T)": 1.56}, {"member": "Ga", "r²SCAN": 1.517, "LDA": 1.488, "PBE0": 1.523, "ωB97M-V": 1.52, "Hartree–Fock": 1.595, "MP2": 1.496, "CCSD(T)": 1.518}, {"member": "Ge", "r²SCAN": 1.505, "LDA": 1.476, "PBE0": 1.51, "ωB97M-V": 1.511, "Hartree–Fock": 1.584, "MP2": 1.485, "CCSD(T)": 1.506}, {"member": "As", "r²SCAN": 1.52, "LDA": 1.485, "PBE0": 1.525, "ωB97M-V": 1.525, "Hartree–Fock": 1.611, "MP2": 1.496, "CCSD(T)": 1.518}, {"member": "Se", "r²SCAN": 1.532, "LDA": 1.499, "PBE0": 1.536, "ωB97M-V": 1.538, "Hartree–Fock": 1.605, "MP2": 1.512, "CCSD(T)": 1.533}, {"member": "Br", "r²SCAN": 1.562, "LDA": 1.531, "PBE0": 1.565, "ωB97M-V": 1.569, "Hartree–Fock": 1.631, "MP2": 1.548, "CCSD(T)": 1.565}, {"member": "Kr", "r²SCAN": 1.658, "LDA": 1.617, "PBE0": 1.657, "ωB97M-V": 1.659, "Hartree–Fock": 1.73, "MP2": 1.638, "CCSD(T)": 1.659}, {"member": "Rb", "r²SCAN": 1.594, "LDA": 1.558, "PBE0": 1.595, "ωB97M-V": 1.596, "Hartree–Fock": 1.696, "MP2": 1.57, "CCSD(T)": 1.598}, {"member": "Sr", "r²SCAN": 1.548, "LDA": 1.521, "PBE0": 1.554, "ωB97M-V": 1.562, "Hartree–Fock": 1.64, "MP2": 1.533, "CCSD(T)": 1.56}, {"member": "Y", "r²SCAN": 1.499, "LDA": 1.47, "PBE0": 1.501, "ωB97M-V": 1.507, "Hartree–Fock": 1.566, "MP2": 1.482, "CCSD(T)": 1.502}, {"member": "Zr", "r²SCAN": 1.489, "LDA": 1.456, "PBE0": 1.489, "ωB97M-V": 1.492, "Hartree–Fock": 1.562, "MP2": 1.46, "CCSD(T)": 1.486}, {"member": "Nb", "r²SCAN": 1.495, "LDA": 1.46, "PBE0": 1.495, "ωB97M-V": 1.496, "Hartree–Fock": 1.573, "MP2": 1.464, "CCSD(T)": 1.489}, {"member": "Mo", "r²SCAN": 1.517, "LDA": 1.476, "PBE0": 1.519, "ωB97M-V": 1.517, "Hartree–Fock": 1.645, "MP2": 1.481, "CCSD(T)": 1.509}, {"member": "Tc", "r²SCAN": 1.515, "LDA": 1.471, "PBE0": 1.514, "ωB97M-V": 1.516, "Hartree–Fock": 1.662, "MP2": 1.476, "CCSD(T)": 1.512}, {"member": "Ru", "r²SCAN": 1.526, "LDA": 1.481, "PBE0": 1.53, "ωB97M-V": 1.529, "Hartree–Fock": 1.665, "MP2": 1.481, "CCSD(T)": 1.519}, {"member": "Rh", "r²SCAN": 1.552, "LDA": 1.513, "PBE0": 1.558, "ωB97M-V": 1.561, "Hartree–Fock": 1.686, "MP2": 1.519, "CCSD(T)": 1.552}, {"member": "Pd", "r²SCAN": 1.607, "LDA": 1.575, "PBE0": 1.619, "ωB97M-V": 1.631, "Hartree–Fock": 1.701, "MP2": 1.591, "CCSD(T)": 1.614}, {"member": "Ag", "r²SCAN": 1.676, "LDA": 1.636, "PBE0": 1.685, "ωB97M-V": 1.687, "Hartree–Fock": 1.763, "MP2": 1.664, "CCSD(T)": 1.68}, {"member": "Cd", "r²SCAN": 1.715, "LDA": 1.679, "PBE0": 1.722, "ωB97M-V": 1.721, "Hartree–Fock": 1.796, "MP2": 1.709, "CCSD(T)": 1.725}, {"member": "In", "r²SCAN": 1.682, "LDA": 1.647, "PBE0": 1.687, "ωB97M-V": 1.686, "Hartree–Fock": 1.769, "MP2": 1.66, "CCSD(T)": 1.683}, {"member": "Sb", "r²SCAN": 1.674, "LDA": 1.635, "PBE0": 1.678, "ωB97M-V": 1.68, "Hartree–Fock": 1.766, "MP2": 1.645, "CCSD(T)": 1.671}, {"member": "Te", "r²SCAN": 1.675, "LDA": 1.639, "PBE0": 1.679, "ωB97M-V": 1.682, "Hartree–Fock": 1.753, "MP2": 1.65, "CCSD(T)": 1.674}, {"member": "I", "r²SCAN": 1.688, "LDA": 1.655, "PBE0": 1.692, "ωB97M-V": 1.695, "Hartree–Fock": 1.765, "MP2": 1.672, "CCSD(T)": 1.691}, {"member": "Xe", "r²SCAN": 1.756, "LDA": 1.713, "PBE0": 1.756, "ωB97M-V": 1.756, "Hartree–Fock": 1.828, "MP2": 1.736, "CCSD(T)": 1.756}, {"member": "Cs", "r²SCAN": 1.667, "LDA": 1.635, "PBE0": 1.67, "ωB97M-V": 1.671, "Hartree–Fock": 1.765, "MP2": 1.648, "CCSD(T)": 1.673}, {"member": "Ba", "r²SCAN": 1.607, "LDA": 1.583, "PBE0": 1.614, "ωB97M-V": 1.62, "Hartree–Fock": 1.695, "MP2": 1.602, "CCSD(T)": 1.625}, {"member": "La", "r²SCAN": 1.55, "LDA": 1.52, "PBE0": 1.554, "ωB97M-V": 1.556, "Hartree–Fock": 1.63, "MP2": 1.546, "CCSD(T)": 1.564}, {"member": "Lu", "r²SCAN": 1.522, "LDA": 1.495, "PBE0": 1.529, "ωB97M-V": 1.535, "Hartree–Fock": 1.598, "MP2": 1.504, "CCSD(T)": 1.527}, {"member": "Hf", "r²SCAN": 1.514, "LDA": 1.486, "PBE0": 1.519, "ωB97M-V": 1.524, "Hartree–Fock": 1.59, "MP2": 1.484, "CCSD(T)": 1.515}, {"member": "Ta", "r²SCAN": 1.52, "LDA": 1.491, "PBE0": 1.525, "ωB97M-V": 1.531, "Hartree–Fock": 1.604, "MP2": 1.492, "CCSD(T)": 1.52}, {"member": "W", "r²SCAN": 1.538, "LDA": 1.503, "PBE0": 1.542, "ωB97M-V": 1.541, "Hartree–Fock": 1.647, "MP2": 1.505, "CCSD(T)": 1.531}, {"member": "Re", "r²SCAN": 1.556, "LDA": 1.521, "PBE0": 1.563, "ωB97M-V": 1.57, "Hartree–Fock": 1.697, "MP2": 1.547, "CCSD(T)": 1.571}, {"member": "Os", "r²SCAN": 1.558, "LDA": 1.519, "PBE0": 1.561, "ωB97M-V": 1.567, "Hartree–Fock": 1.688, "MP2": 1.539, "CCSD(T)": 1.566}, {"member": "Ir", "r²SCAN": 1.582, "LDA": 1.545, "PBE0": 1.589, "ωB97M-V": 1.595, "Hartree–Fock": 1.703, "MP2": 1.564, "CCSD(T)": 1.593}, {"member": "Pt", "r²SCAN": 1.616, "LDA": 1.586, "PBE0": 1.627, "ωB97M-V": 1.634, "Hartree–Fock": 1.716, "MP2": 1.609, "CCSD(T)": 1.63}, {"member": "Au", "r²SCAN": 1.692, "LDA": 1.66, "PBE0": 1.703, "ωB97M-V": 1.708, "Hartree–Fock": 1.787, "MP2": 1.69, "CCSD(T)": 1.708}, {"member": "Hg", "r²SCAN": 1.766, "LDA": 1.729, "PBE0": 1.772, "ωB97M-V": 1.771, "Hartree–Fock": 1.848, "MP2": 1.757, "CCSD(T)": 1.777}, {"member": "Tl", "r²SCAN": 1.741, "LDA": 1.703, "PBE0": 1.745, "ωB97M-V": 1.744, "Hartree–Fock": 1.833, "MP2": 1.715, "CCSD(T)": 1.741}, {"member": "Pb", "r²SCAN": 1.73, "LDA": 1.693, "PBE0": 1.734, "ωB97M-V": 1.736, "Hartree–Fock": 1.824, "MP2": 1.699, "CCSD(T)": 1.728}, {"member": "Bi", "r²SCAN": 1.74, "LDA": 1.697, "PBE0": 1.743, "ωB97M-V": 1.745, "Hartree–Fock": 1.836, "MP2": 1.704, "CCSD(T)": 1.734}], "agreement": {"margin": 0.005, "all methods but Hartree–Fock": {"on_each_member's_sign": {"agree": 69, "disagree": 0}, "on_each_pair's_order": {"agree": 2201, "disagree": 35, "too_close_to_tell": 110}}, "all methods": {"on_each_member's_sign": {"agree": 69, "disagree": 0}, "on_each_pair's_order": {"agree": 2075, "disagree": 154, "too_close_to_tell": 117}}, "LDA against r²SCAN": {"on_each_member's_sign": {"agree": 69, "disagree": 0}, "on_each_pair's_order": {"agree": 2251, "disagree": 5, "too_close_to_tell": 90}, "mean_difference": -0.0339, "mean_absolute_difference_as_percent_of_the_mean_size": 2.3, "mean_absolute_difference_in_changes_between_members_as_percent_of_their_mean_size": 3.9}, "PBE0 against r²SCAN": {"on_each_member's_sign": {"agree": 69, "disagree": 0}, "on_each_pair's_order": {"agree": 2272, "disagree": 0, "too_close_to_tell": 74}, "mean_difference": 0.0048, "mean_absolute_difference_as_percent_of_the_mean_size": 0.3, "mean_absolute_difference_in_changes_between_members_as_percent_of_their_mean_size": 2.4}, "ωB97M-V against r²SCAN": {"on_each_member's_sign": {"agree": 69, "disagree": 0}, "on_each_pair's_order": {"agree": 2256, "disagree": 1, "too_close_to_tell": 89}, "mean_difference": 0.00681, "mean_absolute_difference_as_percent_of_the_mean_size": 0.5, "mean_absolute_difference_in_changes_between_members_as_percent_of_their_mean_size": 4.1}, "MP2 against r²SCAN": {"on_each_member's_sign": {"agree": 69, "disagree": 0}, "on_each_pair's_order": {"agree": 2231, "disagree": 22, "too_close_to_tell": 93}, "mean_difference": -0.0199, "mean_absolute_difference_as_percent_of_the_mean_size": 1.3, "mean_absolute_difference_in_changes_between_members_as_percent_of_their_mean_size": 7.2}, "CCSD(T) against r²SCAN": {"on_each_member's_sign": {"agree": 69, "disagree": 0}, "on_each_pair's_order": {"agree": 2251, "disagree": 1, "too_close_to_tell": 94}, "mean_difference": 0.00378, "mean_absolute_difference_as_percent_of_the_mean_size": 0.4, "mean_absolute_difference_in_changes_between_members_as_percent_of_their_mean_size": 3.9}, "Hartree–Fock against r²SCAN": {"on_each_member's_sign": {"agree": 69, "disagree": 0}, "on_each_pair's_order": {"agree": 2136, "disagree": 96, "too_close_to_tell": 114}, "mean_difference": 0.0907, "mean_absolute_difference_as_percent_of_the_mean_size": 6.1, "mean_absolute_difference_in_changes_between_members_as_percent_of_their_mean_size": 18.2}}}, {"quantity": "the closest approach at 100 eV, in Å", "methods_and_checks": [{"for": ["H", "He", "Li", "Be", "B", "C", "N", "O", "F", "Ne", "Na", "Mg", "Al", "Si", "P", "S", "Cl", "Ar", "K", "Ca", "Sc", "Ti", "V", "Cr", "Mn", "Fe", "Co", "Ni", "Cu", "Zn", "Ga", "Ge", "As", "Se", "Br", "Kr", "Rb", "Sr", "Y", "Zr", "Nb", "Mo", "Ru", "Rh", "Pd", "Ag", "Cd", "In", "Sb", "Te", "I", "Xe", "Cs", "Ba", "La", "Lu", "Hf", "Ta", "W", "Re", "Os", "Ir", "Pt", "Au", "Hg", "Tl", "Pb", "Bi"], "about": "All-electron calculations in PySCF, spin-unrestricted, with scalar relativity (spin-free X2C), Gaussian nuclei, density fitting and no spin–orbit coupling. The basis is Dyall's uncontracted all-electron triple-zeta one, to which we added even-tempered diffuse functions, and d and f functions in its gaps. It has no counterpoise correction. Of the functionals, r²SCAN is the main one, and only ωB97M-V has a term for dispersion. At each distance r²SCAN searched the spins and the numbers of filled σ, π, δ and φ orbitals, in the like double-zeta basis, with real orbitals and the symmetry C2v. It moved one electron at a time, tried the neighbouring distances' configurations and orbitals, and tried opposite spins on the two atoms. The other methods ranked up to twelve of its configurations within 2 eV of its lowest, in that basis. Its own lowest few and each of theirs were then run in the triple-zeta basis, where each method gives its lowest. They all start from r²SCAN's orbitals, so they can miss a state that it puts higher or lacks, as where Hartree–Fock would part the two spins further, or slide into another of the same symmetry. No solution's stability was tested, so one may be a saddle point, and too high. For each free atom, up to eight within 2 eV were run in every method. A d-block atom was also run from every high-spin filling of its s and d orbitals, and of their hybrids. Under about 100 eV, Hartree–Fock then made a like search of its own for the pair, and gives the lower of its two results. MP2 and CCSD(T) weren't run on that search's states. The turning point of a head-on collision with that energy in the centre-of-mass frame, by interpolating each method's energies. MP2 and CCSD(T) freeze the inner shells of heavy pairs. Hartree–Fock has no correlation, so it's also tallied apart. Pairs of noble gases missed our check against 26 curves of 14 pairs, which were fitted to the scattering of fast beams between 1954 and 1974, and mostly come from one review (Leonas, Sov. Phys. Usp. 15, 266 (1973)). At the middles of those curves, from 0.4 to 78 eV, r²SCAN's closest approach is off by a mean 5.4% (the mark was 5%, the signed mean is +3.7% and the worst 13%), CCSD(T)'s by 5.4% and the ZBL formula's by 9.7%. In its changes between pairs, of a mean 0.61 Å, r²SCAN is off by 21% (the mark was a third), with the right sign in 219 of the 222 over 0.1 Å. Other pairs are unchecked."}, {"for": ["Tc"], "about": "All-electron calculations in PySCF, spin-unrestricted, with scalar relativity (spin-free X2C), Gaussian nuclei, density fitting and no spin–orbit coupling. The basis is Dyall's uncontracted all-electron triple-zeta one, to which we added even-tempered diffuse functions, and d and f functions in its gaps. It has no counterpoise correction. Of the functionals, r²SCAN is the main one, and only ωB97M-V has a term for dispersion. At each distance r²SCAN searched the spins and the numbers of filled σ, π, δ and φ orbitals, in the like double-zeta basis, with real orbitals and the symmetry C2v. It moved one electron at a time, tried the neighbouring distances' configurations and orbitals, and tried opposite spins on the two atoms. The other methods ranked up to twelve of its configurations within 2 eV of its lowest, in that basis. Its own lowest few and each of theirs were then run in the triple-zeta basis, where each method gives its lowest. They all start from r²SCAN's orbitals, so they can miss a state that it puts higher or lacks, as where Hartree–Fock would part the two spins further, or slide into another of the same symmetry. No solution's stability was tested, so one may be a saddle point, and too high. For each free atom, up to eight within 2 eV were run in every method. A d-block atom was also run from every high-spin filling of its s and d orbitals, and of their hybrids. Under about 100 eV, Hartree–Fock then made a like search of its own for the pair, and gives the lower of its two results. MP2 and CCSD(T) weren't run on that search's states. Since r²SCAN doesn't keep Tc's d⁵s², every method, with MP2 and CCSD(T), was also run under about 15 eV from the free atoms' Hartree–Fock orbitals, with Tc in that state and any spins opposed, and gives its lowest result. The turning point of a head-on collision with that energy in the centre-of-mass frame, by interpolating each method's energies. MP2 and CCSD(T) freeze the inner shells of heavy pairs. Hartree–Fock has no correlation, so it's also tallied apart. Pairs of noble gases missed our check against 26 curves of 14 pairs, which were fitted to the scattering of fast beams between 1954 and 1974, and mostly come from one review (Leonas, Sov. Phys. Usp. 15, 266 (1973)). At the middles of those curves, from 0.4 to 78 eV, r²SCAN's closest approach is off by a mean 5.4% (the mark was 5%, the signed mean is +3.7% and the worst 13%), CCSD(T)'s by 5.4% and the ZBL formula's by 9.7%. In its changes between pairs, of a mean 0.61 Å, r²SCAN is off by 21% (the mark was a third), with the right sign in 219 of the 222 over 0.1 Å. Other pairs are unchecked."}], "members": [{"member": "H", "r²SCAN": 0.509, "LDA": 0.508, "PBE0": 0.509, "ωB97M-V": 0.509, "Hartree–Fock": 0.512, "MP2": 0.509, "CCSD(T)": 0.509}, {"member": "He", "r²SCAN": 0.622, "LDA": 0.619, "PBE0": 0.622, "ωB97M-V": 0.622, "Hartree–Fock": 0.626, "MP2": 0.621, "CCSD(T)": 0.622}, {"member": "Li", "r²SCAN": 0.697, "LDA": 0.692, "PBE0": 0.697, "ωB97M-V": 0.697, "Hartree–Fock": 0.703, "MP2": 0.695, "CCSD(T)": 0.696}, {"member": "Be", "r²SCAN": 0.751, "LDA": 0.746, "PBE0": 0.751, "ωB97M-V": 0.752, "Hartree–Fock": 0.757, "MP2": 0.751, "CCSD(T)": 0.752}, {"member": "B", "r²SCAN": 0.781, "LDA": 0.776, "PBE0": 0.781, "ωB97M-V": 0.782, "Hartree–Fock": 0.787, "MP2": 0.781, "CCSD(T)": 0.783}, {"member": "C", "r²SCAN": 0.791, "LDA": 0.787, "PBE0": 0.791, "ωB97M-V": 0.791, "Hartree–Fock": 0.796, "MP2": 0.79, "CCSD(T)": 0.792}, {"member": "N", "r²SCAN": 0.806, "LDA": 0.801, "PBE0": 0.805, "ωB97M-V": 0.805, "Hartree–Fock": 0.811, "MP2": 0.805, "CCSD(T)": 0.806}, {"member": "O", "r²SCAN": 0.827, "LDA": 0.822, "PBE0": 0.826, "ωB97M-V": 0.827, "Hartree–Fock": 0.83, "MP2": 0.826, "CCSD(T)": 0.826}, {"member": "F", "r²SCAN": 0.864, "LDA": 0.858, "PBE0": 0.864, "ωB97M-V": 0.864, "Hartree–Fock": 0.87, "MP2": 0.863, "CCSD(T)": 0.864}, {"member": "Ne", "r²SCAN": 0.922, "LDA": 0.915, "PBE0": 0.921, "ωB97M-V": 0.922, "Hartree–Fock": 0.928, "MP2": 0.923, "CCSD(T)": 0.922}, {"member": "Na", "r²SCAN": 0.954, "LDA": 0.947, "PBE0": 0.953, "ωB97M-V": 0.954, "Hartree–Fock": 0.963, "MP2": 0.953, "CCSD(T)": 0.954}, {"member": "Mg", "r²SCAN": 0.976, "LDA": 0.97, "PBE0": 0.976, "ωB97M-V": 0.977, "Hartree–Fock": 0.984, "MP2": 0.976, "CCSD(T)": 0.977}, {"member": "Al", "r²SCAN": 0.988, "LDA": 0.981, "PBE0": 0.988, "ωB97M-V": 0.988, "Hartree–Fock": 0.995, "MP2": 0.987, "CCSD(T)": 0.988}, {"member": "Si", "r²SCAN": 0.992, "LDA": 0.986, "PBE0": 0.993, "ωB97M-V": 0.993, "Hartree–Fock": 1.002, "MP2": 0.991, "CCSD(T)": 0.993}, {"member": "P", "r²SCAN": 0.996, "LDA": 0.99, "PBE0": 0.996, "ωB97M-V": 0.996, "Hartree–Fock": 1.005, "MP2": 0.994, "CCSD(T)": 0.997}, {"member": "S", "r²SCAN": 0.998, "LDA": 0.993, "PBE0": 0.999, "ωB97M-V": 0.999, "Hartree–Fock": 1.006, "MP2": 0.998, "CCSD(T)": 1.0}, {"member": "Cl", "r²SCAN": 1.008, "LDA": 1.002, "PBE0": 1.008, "ωB97M-V": 1.008, "Hartree–Fock": 1.016, "MP2": 1.007, "CCSD(T)": 1.009}, {"member": "Ar", "r²SCAN": 1.025, "LDA": 1.018, "PBE0": 1.025, "ωB97M-V": 1.026, "Hartree–Fock": 1.035, "MP2": 1.023, "CCSD(T)": 1.026}, {"member": "K", "r²SCAN": 1.022, "LDA": 1.014, "PBE0": 1.022, "ωB97M-V": 1.023, "Hartree–Fock": 1.036, "MP2": 1.019, "CCSD(T)": 1.024}, {"member": "Ca", "r²SCAN": 1.015, "LDA": 1.009, "PBE0": 1.016, "ωB97M-V": 1.018, "Hartree–Fock": 1.029, "MP2": 1.015, "CCSD(T)": 1.019}, {"member": "Sc", "r²SCAN": 1.005, "LDA": 0.999, "PBE0": 1.006, "ωB97M-V": 1.007, "Hartree–Fock": 1.017, "MP2": 1.003, "CCSD(T)": 1.007}, {"member": "Ti", "r²SCAN": 1.003, "LDA": 0.996, "PBE0": 1.003, "ωB97M-V": 1.004, "Hartree–Fock": 1.014, "MP2": 1.0, "CCSD(T)": 1.004}, {"member": "V", "r²SCAN": 1.005, "LDA": 0.999, "PBE0": 1.005, "ωB97M-V": 1.006, "Hartree–Fock": 1.017, "MP2": 1.001, "CCSD(T)": 1.006}, {"member": "Cr", "r²SCAN": 1.01, "LDA": 1.003, "PBE0": 1.009, "ωB97M-V": 1.01, "Hartree–Fock": 1.021, "MP2": 1.006, "CCSD(T)": 1.01}, {"member": "Mn", "r²SCAN": 1.012, "LDA": 1.005, "PBE0": 1.013, "ωB97M-V": 1.014, "Hartree–Fock": 1.027, "MP2": 1.009, "CCSD(T)": 1.014}, {"member": "Fe", "r²SCAN": 1.012, "LDA": 1.005, "PBE0": 1.013, "ωB97M-V": 1.014, "Hartree–Fock": 1.026, "MP2": 1.008, "CCSD(T)": 1.013}, {"member": "Co", "r²SCAN": 1.017, "LDA": 1.011, "PBE0": 1.018, "ωB97M-V": 1.019, "Hartree–Fock": 1.03, "MP2": 1.014, "CCSD(T)": 1.019}, {"member": "Ni", "r²SCAN": 1.03, "LDA": 1.024, "PBE0": 1.03, "ωB97M-V": 1.031, "Hartree–Fock": 1.042, "MP2": 1.027, "CCSD(T)": 1.031}, {"member": "Cu", "r²SCAN": 1.047, "LDA": 1.042, "PBE0": 1.048, "ωB97M-V": 1.049, "Hartree–Fock": 1.057, "MP2": 1.046, "CCSD(T)": 1.048}, {"member": "Zn", "r²SCAN": 1.069, "LDA": 1.064, "PBE0": 1.07, "ωB97M-V": 1.071, "Hartree–Fock": 1.078, "MP2": 1.067, "CCSD(T)": 1.07}, {"member": "Ga", "r²SCAN": 1.083, "LDA": 1.077, "PBE0": 1.085, "ωB97M-V": 1.085, "Hartree–Fock": 1.095, "MP2": 1.082, "CCSD(T)": 1.084}, {"member": "Ge", "r²SCAN": 1.095, "LDA": 1.088, "PBE0": 1.096, "ωB97M-V": 1.096, "Hartree–Fock": 1.106, "MP2": 1.092, "CCSD(T)": 1.095}, {"member": "As", "r²SCAN": 1.104, "LDA": 1.097, "PBE0": 1.105, "ωB97M-V": 1.105, "Hartree–Fock": 1.115, "MP2": 1.101, "CCSD(T)": 1.105}, {"member": "Se", "r²SCAN": 1.11, "LDA": 1.103, "PBE0": 1.11, "ωB97M-V": 1.111, "Hartree–Fock": 1.119, "MP2": 1.107, "CCSD(T)": 1.11}, {"member": "Br", "r²SCAN": 1.12, "LDA": 1.114, "PBE0": 1.12, "ωB97M-V": 1.121, "Hartree–Fock": 1.13, "MP2": 1.118, "CCSD(T)": 1.121}, {"member": "Kr", "r²SCAN": 1.136, "LDA": 1.129, "PBE0": 1.136, "ωB97M-V": 1.137, "Hartree–Fock": 1.146, "MP2": 1.133, "CCSD(T)": 1.136}, {"member": "Rb", "r²SCAN": 1.13, "LDA": 1.124, "PBE0": 1.13, "ωB97M-V": 1.131, "Hartree–Fock": 1.142, "MP2": 1.128, "CCSD(T)": 1.131}, {"member": "Sr", "r²SCAN": 1.125, "LDA": 1.12, "PBE0": 1.126, "ωB97M-V": 1.127, "Hartree–Fock": 1.136, "MP2": 1.124, "CCSD(T)": 1.128}, {"member": "Y", "r²SCAN": 1.117, "LDA": 1.111, "PBE0": 1.117, "ωB97M-V": 1.118, "Hartree–Fock": 1.126, "MP2": 1.115, "CCSD(T)": 1.118}, {"member": "Zr", "r²SCAN": 1.114, "LDA": 1.108, "PBE0": 1.114, "ωB97M-V": 1.115, "Hartree–Fock": 1.123, "MP2": 1.111, "CCSD(T)": 1.115}, {"member": "Nb", "r²SCAN": 1.116, "LDA": 1.11, "PBE0": 1.116, "ωB97M-V": 1.116, "Hartree–Fock": 1.124, "MP2": 1.112, "CCSD(T)": 1.115}, {"member": "Mo", "r²SCAN": 1.12, "LDA": 1.113, "PBE0": 1.119, "ωB97M-V": 1.12, "Hartree–Fock": 1.129, "MP2": 1.117, "CCSD(T)": 1.12}, {"member": "Tc", "r²SCAN": 1.121, "LDA": 1.114, "PBE0": 1.12, "ωB97M-V": 1.121, "Hartree–Fock": 1.13, "MP2": 1.118, "CCSD(T)": 1.122}, {"member": "Ru", "r²SCAN": 1.122, "LDA": 1.116, "PBE0": 1.122, "ωB97M-V": 1.122, "Hartree–Fock": 1.131, "MP2": 1.119, "CCSD(T)": 1.122}, {"member": "Rh", "r²SCAN": 1.131, "LDA": 1.124, "PBE0": 1.13, "ωB97M-V": 1.131, "Hartree–Fock": 1.138, "MP2": 1.127, "CCSD(T)": 1.13}, {"member": "Pd", "r²SCAN": 1.149, "LDA": 1.144, "PBE0": 1.15, "ωB97M-V": 1.152, "Hartree–Fock": 1.156, "MP2": 1.148, "CCSD(T)": 1.15}, {"member": "Ag", "r²SCAN": 1.174, "LDA": 1.168, "PBE0": 1.175, "ωB97M-V": 1.176, "Hartree–Fock": 1.183, "MP2": 1.173, "CCSD(T)": 1.176}, {"member": "Cd", "r²SCAN": 1.195, "LDA": 1.188, "PBE0": 1.196, "ωB97M-V": 1.197, "Hartree–Fock": 1.206, "MP2": 1.198, "CCSD(T)": 1.199}, {"member": "In", "r²SCAN": 1.205, "LDA": 1.197, "PBE0": 1.205, "ωB97M-V": 1.206, "Hartree–Fock": 1.217, "MP2": 1.205, "CCSD(T)": 1.208}, {"member": "Sb", "r²SCAN": 1.218, "LDA": 1.21, "PBE0": 1.218, "ωB97M-V": 1.219, "Hartree–Fock": 1.232, "MP2": 1.216, "CCSD(T)": 1.22}, {"member": "Te", "r²SCAN": 1.22, "LDA": 1.212, "PBE0": 1.22, "ωB97M-V": 1.221, "Hartree–Fock": 1.234, "MP2": 1.218, "CCSD(T)": 1.222}, {"member": "I", "r²SCAN": 1.224, "LDA": 1.216, "PBE0": 1.224, "ωB97M-V": 1.225, "Hartree–Fock": 1.237, "MP2": 1.221, "CCSD(T)": 1.225}, {"member": "Xe", "r²SCAN": 1.23, "LDA": 1.222, "PBE0": 1.23, "ωB97M-V": 1.231, "Hartree–Fock": 1.244, "MP2": 1.228, "CCSD(T)": 1.232}, {"member": "Cs", "r²SCAN": 1.215, "LDA": 1.208, "PBE0": 1.216, "ωB97M-V": 1.217, "Hartree–Fock": 1.231, "MP2": 1.214, "CCSD(T)": 1.218}, {"member": "Ba", "r²SCAN": 1.2, "LDA": 1.194, "PBE0": 1.202, "ωB97M-V": 1.203, "Hartree–Fock": 1.217, "MP2": 1.203, "CCSD(T)": 1.207}, {"member": "La", "r²SCAN": 1.182, "LDA": 1.174, "PBE0": 1.183, "ωB97M-V": 1.183, "Hartree–Fock": 1.199, "MP2": 1.183, "CCSD(T)": 1.187}, {"member": "Lu", "r²SCAN": 1.142, "LDA": 1.137, "PBE0": 1.143, "ωB97M-V": 1.144, "Hartree–Fock": 1.152, "MP2": 1.138, "CCSD(T)": 1.143}, {"member": "Hf", "r²SCAN": 1.146, "LDA": 1.141, "PBE0": 1.147, "ωB97M-V": 1.148, "Hartree–Fock": 1.155, "MP2": 1.14, "CCSD(T)": 1.146}, {"member": "Ta", "r²SCAN": 1.152, "LDA": 1.146, "PBE0": 1.152, "ωB97M-V": 1.154, "Hartree–Fock": 1.161, "MP2": 1.146, "CCSD(T)": 1.152}, {"member": "W", "r²SCAN": 1.159, "LDA": 1.153, "PBE0": 1.159, "ωB97M-V": 1.16, "Hartree–Fock": 1.169, "MP2": 1.154, "CCSD(T)": 1.158}, {"member": "Re", "r²SCAN": 1.166, "LDA": 1.159, "PBE0": 1.166, "ωB97M-V": 1.167, "Hartree–Fock": 1.176, "MP2": 1.168, "CCSD(T)": 1.17}, {"member": "Os", "r²SCAN": 1.169, "LDA": 1.162, "PBE0": 1.169, "ωB97M-V": 1.17, "Hartree–Fock": 1.178, "MP2": 1.169, "CCSD(T)": 1.171}, {"member": "Ir", "r²SCAN": 1.177, "LDA": 1.17, "PBE0": 1.176, "ωB97M-V": 1.177, "Hartree–Fock": 1.185, "MP2": 1.176, "CCSD(T)": 1.178}, {"member": "Pt", "r²SCAN": 1.192, "LDA": 1.186, "PBE0": 1.192, "ωB97M-V": 1.193, "Hartree–Fock": 1.199, "MP2": 1.192, "CCSD(T)": 1.194}, {"member": "Au", "r²SCAN": 1.217, "LDA": 1.211, "PBE0": 1.217, "ωB97M-V": 1.219, "Hartree–Fock": 1.225, "MP2": 1.218, "CCSD(T)": 1.22}, {"member": "Hg", "r²SCAN": 1.242, "LDA": 1.236, "PBE0": 1.243, "ωB97M-V": 1.244, "Hartree–Fock": 1.251, "MP2": 1.244, "CCSD(T)": 1.246}, {"member": "Tl", "r²SCAN": 1.253, "LDA": 1.245, "PBE0": 1.253, "ωB97M-V": 1.254, "Hartree–Fock": 1.265, "MP2": 1.252, "CCSD(T)": 1.255}, {"member": "Pb", "r²SCAN": 1.261, "LDA": 1.253, "PBE0": 1.261, "ωB97M-V": 1.263, "Hartree–Fock": 1.273, "MP2": 1.259, "CCSD(T)": 1.263}, {"member": "Bi", "r²SCAN": 1.269, "LDA": 1.26, "PBE0": 1.269, "ωB97M-V": 1.27, "Hartree–Fock": 1.283, "MP2": 1.267, "CCSD(T)": 1.271}], "agreement": {"margin": 0.005, "all methods but Hartree–Fock": {"on_each_member's_sign": {"agree": 69, "disagree": 0}, "on_each_pair's_order": {"agree": 2264, "disagree": 0, "too_close_to_tell": 82}}, "all methods": {"on_each_member's_sign": {"agree": 69, "disagree": 0}, "on_each_pair's_order": {"agree": 2260, "disagree": 0, "too_close_to_tell": 86}}, "LDA against r²SCAN": {"on_each_member's_sign": {"agree": 69, "disagree": 0}, "on_each_pair's_order": {"agree": 2272, "disagree": 0, "too_close_to_tell": 74}, "mean_difference": -0.00628, "mean_absolute_difference_as_percent_of_the_mean_size": 0.6, "mean_absolute_difference_in_changes_between_members_as_percent_of_their_mean_size": 0.8}, "PBE0 against r²SCAN": {"on_each_member's_sign": {"agree": 69, "disagree": 0}, "on_each_pair's_order": {"agree": 2274, "disagree": 0, "too_close_to_tell": 72}, "mean_difference": 0.000217, "mean_absolute_difference_as_percent_of_the_mean_size": 0.0, "mean_absolute_difference_in_changes_between_members_as_percent_of_their_mean_size": 0.4}, "ωB97M-V against r²SCAN": {"on_each_member's_sign": {"agree": 69, "disagree": 0}, "on_each_pair's_order": {"agree": 2274, "disagree": 0, "too_close_to_tell": 72}, "mean_difference": 0.00104, "mean_absolute_difference_as_percent_of_the_mean_size": 0.1, "mean_absolute_difference_in_changes_between_members_as_percent_of_their_mean_size": 0.6}, "MP2 against r²SCAN": {"on_each_member's_sign": {"agree": 69, "disagree": 0}, "on_each_pair's_order": {"agree": 2267, "disagree": 0, "too_close_to_tell": 79}, "mean_difference": -0.00164, "mean_absolute_difference_as_percent_of_the_mean_size": 0.2, "mean_absolute_difference_in_changes_between_members_as_percent_of_their_mean_size": 1.2}, "CCSD(T) against r²SCAN": {"on_each_member's_sign": {"agree": 69, "disagree": 0}, "on_each_pair's_order": {"agree": 2270, "disagree": 0, "too_close_to_tell": 76}, "mean_difference": 0.00129, "mean_absolute_difference_as_percent_of_the_mean_size": 0.1, "mean_absolute_difference_in_changes_between_members_as_percent_of_their_mean_size": 0.9}, "Hartree–Fock against r²SCAN": {"on_each_member's_sign": {"agree": 69, "disagree": 0}, "on_each_pair's_order": {"agree": 2269, "disagree": 0, "too_close_to_tell": 77}, "mean_difference": 0.0099, "mean_absolute_difference_as_percent_of_the_mean_size": 0.9, "mean_absolute_difference_in_changes_between_members_as_percent_of_their_mean_size": 2.1}}}, {"quantity": "the closest approach at 100 eV less the ZBL formula's, in % of that", "methods_and_checks": [{"for": ["H", "He", "Li", "Be", "B", "C", "N", "O", "F", "Ne", "Na", "Mg", "Al", "Si", "P", "S", "Cl", "Ar", "K", "Ca", "Sc", "Ti", "V", "Cr", "Mn", "Fe", "Co", "Ni", "Cu", "Zn", "Ga", "Ge", "As", "Se", "Br", "Kr", "Rb", "Sr", "Y", "Zr", "Nb", "Mo", "Ru", "Rh", "Pd", "Ag", "Cd", "In", "Sb", "Te", "I", "Xe", "Cs", "Ba", "La", "Lu", "Hf", "Ta", "W", "Re", "Os", "Ir", "Pt", "Au", "Hg", "Tl", "Pb", "Bi"], "about": "All-electron calculations in PySCF, spin-unrestricted, with scalar relativity (spin-free X2C), Gaussian nuclei, density fitting and no spin–orbit coupling. The basis is Dyall's uncontracted all-electron triple-zeta one, to which we added even-tempered diffuse functions, and d and f functions in its gaps. It has no counterpoise correction. Of the functionals, r²SCAN is the main one, and only ωB97M-V has a term for dispersion. At each distance r²SCAN searched the spins and the numbers of filled σ, π, δ and φ orbitals, in the like double-zeta basis, with real orbitals and the symmetry C2v. It moved one electron at a time, tried the neighbouring distances' configurations and orbitals, and tried opposite spins on the two atoms. The other methods ranked up to twelve of its configurations within 2 eV of its lowest, in that basis. Its own lowest few and each of theirs were then run in the triple-zeta basis, where each method gives its lowest. They all start from r²SCAN's orbitals, so they can miss a state that it puts higher or lacks, as where Hartree–Fock would part the two spins further, or slide into another of the same symmetry. No solution's stability was tested, so one may be a saddle point, and too high. For each free atom, up to eight within 2 eV were run in every method. A d-block atom was also run from every high-spin filling of its s and d orbitals, and of their hybrids. Under about 100 eV, Hartree–Fock then made a like search of its own for the pair, and gives the lower of its two results. MP2 and CCSD(T) weren't run on that search's states. The turning point of a head-on collision with that energy in the centre-of-mass frame, by interpolating each method's energies. MP2 and CCSD(T) freeze the inner shells of heavy pairs. Hartree–Fock has no correlation, so it's also tallied apart. Pairs of noble gases missed our check against 26 curves of 14 pairs, which were fitted to the scattering of fast beams between 1954 and 1974, and mostly come from one review (Leonas, Sov. Phys. Usp. 15, 266 (1973)). At the middles of those curves, from 0.4 to 78 eV, r²SCAN's closest approach is off by a mean 5.4% (the mark was 5%, the signed mean is +3.7% and the worst 13%), CCSD(T)'s by 5.4% and the ZBL formula's by 9.7%. In its changes between pairs, of a mean 0.61 Å, r²SCAN is off by 21% (the mark was a third), with the right sign in 219 of the 222 over 0.1 Å. Other pairs are unchecked."}, {"for": ["Tc"], "about": "All-electron calculations in PySCF, spin-unrestricted, with scalar relativity (spin-free X2C), Gaussian nuclei, density fitting and no spin–orbit coupling. The basis is Dyall's uncontracted all-electron triple-zeta one, to which we added even-tempered diffuse functions, and d and f functions in its gaps. It has no counterpoise correction. Of the functionals, r²SCAN is the main one, and only ωB97M-V has a term for dispersion. At each distance r²SCAN searched the spins and the numbers of filled σ, π, δ and φ orbitals, in the like double-zeta basis, with real orbitals and the symmetry C2v. It moved one electron at a time, tried the neighbouring distances' configurations and orbitals, and tried opposite spins on the two atoms. The other methods ranked up to twelve of its configurations within 2 eV of its lowest, in that basis. Its own lowest few and each of theirs were then run in the triple-zeta basis, where each method gives its lowest. They all start from r²SCAN's orbitals, so they can miss a state that it puts higher or lacks, as where Hartree–Fock would part the two spins further, or slide into another of the same symmetry. No solution's stability was tested, so one may be a saddle point, and too high. For each free atom, up to eight within 2 eV were run in every method. A d-block atom was also run from every high-spin filling of its s and d orbitals, and of their hybrids. Under about 100 eV, Hartree–Fock then made a like search of its own for the pair, and gives the lower of its two results. MP2 and CCSD(T) weren't run on that search's states. Since r²SCAN doesn't keep Tc's d⁵s², every method, with MP2 and CCSD(T), was also run under about 15 eV from the free atoms' Hartree–Fock orbitals, with Tc in that state and any spins opposed, and gives its lowest result. The turning point of a head-on collision with that energy in the centre-of-mass frame, by interpolating each method's energies. MP2 and CCSD(T) freeze the inner shells of heavy pairs. Hartree–Fock has no correlation, so it's also tallied apart. Pairs of noble gases missed our check against 26 curves of 14 pairs, which were fitted to the scattering of fast beams between 1954 and 1974, and mostly come from one review (Leonas, Sov. Phys. Usp. 15, 266 (1973)). At the middles of those curves, from 0.4 to 78 eV, r²SCAN's closest approach is off by a mean 5.4% (the mark was 5%, the signed mean is +3.7% and the worst 13%), CCSD(T)'s by 5.4% and the ZBL formula's by 9.7%. In its changes between pairs, of a mean 0.61 Å, r²SCAN is off by 21% (the mark was a third), with the right sign in 219 of the 222 over 0.1 Å. Other pairs are unchecked."}], "members": [{"member": "H", "r²SCAN": -5.6, "LDA": -5.9, "PBE0": -5.7, "ωB97M-V": -5.7, "Hartree–Fock": -5.2, "MP2": -5.7, "CCSD(T)": -5.7}, {"member": "He", "r²SCAN": -6.1, "LDA": -6.5, "PBE0": -6.1, "ωB97M-V": -6.2, "Hartree–Fock": -5.6, "MP2": -6.3, "CCSD(T)": -6.1}, {"member": "Li", "r²SCAN": -5.5, "LDA": -6.2, "PBE0": -5.5, "ωB97M-V": -5.5, "Hartree–Fock": -4.6, "MP2": -5.7, "CCSD(T)": -5.5}, {"member": "Be", "r²SCAN": -5.0, "LDA": -5.7, "PBE0": -5.0, "ωB97M-V": -4.9, "Hartree–Fock": -4.3, "MP2": -5.1, "CCSD(T)": -4.9}, {"member": "B", "r²SCAN": -6.2, "LDA": -6.8, "PBE0": -6.2, "ωB97M-V": -6.1, "Hartree–Fock": -5.5, "MP2": -6.2, "CCSD(T)": -6.0}, {"member": "C", "r²SCAN": -8.7, "LDA": -9.2, "PBE0": -8.7, "ωB97M-V": -8.7, "Hartree–Fock": -8.2, "MP2": -8.8, "CCSD(T)": -8.7}, {"member": "N", "r²SCAN": -10.0, "LDA": -10.6, "PBE0": -10.1, "ωB97M-V": -10.1, "Hartree–Fock": -9.5, "MP2": -10.1, "CCSD(T)": -10.0}, {"member": "O", "r²SCAN": -10.1, "LDA": -10.7, "PBE0": -10.2, "ωB97M-V": -10.2, "Hartree–Fock": -9.8, "MP2": -10.3, "CCSD(T)": -10.2}, {"member": "F", "r²SCAN": -8.2, "LDA": -8.9, "PBE0": -8.3, "ωB97M-V": -8.2, "Hartree–Fock": -7.6, "MP2": -8.4, "CCSD(T)": -8.2}, {"member": "Ne", "r²SCAN": -4.1, "LDA": -4.8, "PBE0": -4.2, "ωB97M-V": -4.1, "Hartree–Fock": -3.4, "MP2": -4.0, "CCSD(T)": -4.0}, {"member": "Na", "r²SCAN": -2.5, "LDA": -3.2, "PBE0": -2.5, "ωB97M-V": -2.5, "Hartree–Fock": -1.6, "MP2": -2.6, "CCSD(T)": -2.5}, {"member": "Mg", "r²SCAN": -1.8, "LDA": -2.4, "PBE0": -1.8, "ωB97M-V": -1.7, "Hartree–Fock": -1.0, "MP2": -1.8, "CCSD(T)": -1.7}, {"member": "Al", "r²SCAN": -2.0, "LDA": -2.6, "PBE0": -2.0, "ωB97M-V": -2.0, "Hartree–Fock": -1.3, "MP2": -2.1, "CCSD(T)": -2.0}, {"member": "Si", "r²SCAN": -2.8, "LDA": -3.4, "PBE0": -2.8, "ωB97M-V": -2.8, "Hartree–Fock": -1.9, "MP2": -2.9, "CCSD(T)": -2.7}, {"member": "P", "r²SCAN": -3.6, "LDA": -4.2, "PBE0": -3.6, "ωB97M-V": -3.6, "Hartree–Fock": -2.8, "MP2": -3.8, "CCSD(T)": -3.6}, {"member": "S", "r²SCAN": -4.4, "LDA": -5.0, "PBE0": -4.4, "ωB97M-V": -4.3, "Hartree–Fock": -3.7, "MP2": -4.5, "CCSD(T)": -4.3}, {"member": "Cl", "r²SCAN": -4.5, "LDA": -5.1, "PBE0": -4.5, "ωB97M-V": -4.5, "Hartree–Fock": -3.7, "MP2": -4.6, "CCSD(T)": -4.4}, {"member": "Ar", "r²SCAN": -3.8, "LDA": -4.4, "PBE0": -3.8, "ωB97M-V": -3.7, "Hartree–Fock": -2.9, "MP2": -3.9, "CCSD(T)": -3.6}, {"member": "K", "r²SCAN": -4.9, "LDA": -5.6, "PBE0": -4.9, "ωB97M-V": -4.8, "Hartree–Fock": -3.6, "MP2": -5.1, "CCSD(T)": -4.7}, {"member": "Ca", "r²SCAN": -6.3, "LDA": -6.8, "PBE0": -6.2, "ωB97M-V": -6.0, "Hartree–Fock": -5.0, "MP2": -6.3, "CCSD(T)": -5.9}, {"member": "Sc", "r²SCAN": -7.9, "LDA": -8.5, "PBE0": -7.9, "ωB97M-V": -7.8, "Hartree–Fock": -6.8, "MP2": -8.1, "CCSD(T)": -7.7}, {"member": "Ti", "r²SCAN": -8.8, "LDA": -9.4, "PBE0": -8.8, "ωB97M-V": -8.7, "Hartree–Fock": -7.7, "MP2": -9.1, "CCSD(T)": -8.7}, {"member": "V", "r²SCAN": -9.2, "LDA": -9.8, "PBE0": -9.2, "ωB97M-V": -9.1, "Hartree–Fock": -8.1, "MP2": -9.6, "CCSD(T)": -9.1}, {"member": "Cr", "r²SCAN": -9.4, "LDA": -10.0, "PBE0": -9.4, "ωB97M-V": -9.3, "Hartree–Fock": -8.3, "MP2": -9.7, "CCSD(T)": -9.3}, {"member": "Mn", "r²SCAN": -9.7, "LDA": -10.3, "PBE0": -9.6, "ωB97M-V": -9.5, "Hartree–Fock": -8.3, "MP2": -9.9, "CCSD(T)": -9.5}, {"member": "Fe", "r²SCAN": -10.2, "LDA": -10.8, "PBE0": -10.2, "ωB97M-V": -10.0, "Hartree–Fock": -9.0, "MP2": -10.6, "CCSD(T)": -10.1}, {"member": "Co", "r²SCAN": -10.2, "LDA": -10.8, "PBE0": -10.2, "ωB97M-V": -10.0, "Hartree–Fock": -9.1, "MP2": -10.5, "CCSD(T)": -10.1}, {"member": "Ni", "r²SCAN": -9.6, "LDA": -10.1, "PBE0": -9.6, "ωB97M-V": -9.5, "Hartree–Fock": -8.5, "MP2": -9.9, "CCSD(T)": -9.5}, {"member": "Cu", "r²SCAN": -8.6, "LDA": -9.0, "PBE0": -8.4, "ωB97M-V": -8.4, "Hartree–Fock": -7.7, "MP2": -8.6, "CCSD(T)": -8.4}, {"member": "Zn", "r²SCAN": -7.1, "LDA": -7.5, "PBE0": -7.0, "ωB97M-V": -6.9, "Hartree–Fock": -6.3, "MP2": -7.2, "CCSD(T)": -7.0}, {"member": "Ga", "r²SCAN": -6.3, "LDA": -6.8, "PBE0": -6.1, "ωB97M-V": -6.1, "Hartree–Fock": -5.3, "MP2": -6.4, "CCSD(T)": -6.2}, {"member": "Ge", "r²SCAN": -5.7, "LDA": -6.3, "PBE0": -5.6, "ωB97M-V": -5.5, "Hartree–Fock": -4.7, "MP2": -5.9, "CCSD(T)": -5.6}, {"member": "As", "r²SCAN": -5.3, "LDA": -5.9, "PBE0": -5.2, "ωB97M-V": -5.2, "Hartree–Fock": -4.4, "MP2": -5.5, "CCSD(T)": -5.2}, {"member": "Se", "r²SCAN": -5.2, "LDA": -5.7, "PBE0": -5.2, "ωB97M-V": -5.1, "Hartree–Fock": -4.4, "MP2": -5.4, "CCSD(T)": -5.2}, {"member": "Br", "r²SCAN": -4.7, "LDA": -5.2, "PBE0": -4.6, "ωB97M-V": -4.6, "Hartree–Fock": -3.9, "MP2": -4.9, "CCSD(T)": -4.6}, {"member": "Kr", "r²SCAN": -3.7, "LDA": -4.3, "PBE0": -3.7, "ωB97M-V": -3.6, "Hartree–Fock": -2.9, "MP2": -3.9, "CCSD(T)": -3.7}, {"member": "Rb", "r²SCAN": -4.5, "LDA": -5.1, "PBE0": -4.5, "ωB97M-V": -4.4, "Hartree–Fock": -3.5, "MP2": -4.8, "CCSD(T)": -4.4}, {"member": "Sr", "r²SCAN": -5.3, "LDA": -5.7, "PBE0": -5.2, "ωB97M-V": -5.1, "Hartree–Fock": -4.4, "MP2": -5.4, "CCSD(T)": -5.1}, {"member": "Y", "r²SCAN": -6.3, "LDA": -6.8, "PBE0": -6.3, "ωB97M-V": -6.2, "Hartree–Fock": -5.5, "MP2": -6.5, "CCSD(T)": -6.2}, {"member": "Zr", "r²SCAN": -6.8, "LDA": -7.4, "PBE0": -6.9, "ωB97M-V": -6.8, "Hartree–Fock": -6.1, "MP2": -7.1, "CCSD(T)": -6.8}, {"member": "Nb", "r²SCAN": -7.0, "LDA": -7.5, "PBE0": -7.0, "ωB97M-V": -7.0, "Hartree–Fock": -6.3, "MP2": -7.3, "CCSD(T)": -7.0}, {"member": "Mo", "r²SCAN": -6.9, "LDA": -7.5, "PBE0": -7.0, "ωB97M-V": -7.0, "Hartree–Fock": -6.2, "MP2": -7.2, "CCSD(T)": -6.9}, {"member": "Tc", "r²SCAN": -7.2, "LDA": -7.7, "PBE0": -7.2, "ωB97M-V": -7.2, "Hartree–Fock": -6.4, "MP2": -7.3, "CCSD(T)": -7.1}, {"member": "Ru", "r²SCAN": -7.3, "LDA": -7.8, "PBE0": -7.3, "ωB97M-V": -7.3, "Hartree–Fock": -6.6, "MP2": -7.6, "CCSD(T)": -7.3}, {"member": "Rh", "r²SCAN": -6.9, "LDA": -7.4, "PBE0": -6.9, "ωB97M-V": -6.9, "Hartree–Fock": -6.2, "MP2": -7.2, "CCSD(T)": -6.9}, {"member": "Pd", "r²SCAN": -5.6, "LDA": -6.0, "PBE0": -5.5, "ωB97M-V": -5.4, "Hartree–Fock": -5.0, "MP2": -5.7, "CCSD(T)": -5.5}, {"member": "Ag", "r²SCAN": -3.8, "LDA": -4.3, "PBE0": -3.7, "ωB97M-V": -3.6, "Hartree–Fock": -3.1, "MP2": -3.9, "CCSD(T)": -3.7}, {"member": "Cd", "r²SCAN": -2.3, "LDA": -2.9, "PBE0": -2.3, "ωB97M-V": -2.2, "Hartree–Fock": -1.4, "MP2": -2.1, "CCSD(T)": -2.0}, {"member": "In", "r²SCAN": -1.8, "LDA": -2.5, "PBE0": -1.8, "ωB97M-V": -1.7, "Hartree–Fock": -0.8, "MP2": -1.8, "CCSD(T)": -1.6}, {"member": "Sb", "r²SCAN": -1.2, "LDA": -1.9, "PBE0": -1.2, "ωB97M-V": -1.1, "Hartree–Fock": -0.1, "MP2": -1.3, "CCSD(T)": -1.1}, {"member": "Te", "r²SCAN": -1.3, "LDA": -1.9, "PBE0": -1.3, "ωB97M-V": -1.2, "Hartree–Fock": -0.2, "MP2": -1.4, "CCSD(T)": -1.1}, {"member": "I", "r²SCAN": -1.2, "LDA": -1.9, "PBE0": -1.2, "ωB97M-V": -1.1, "Hartree–Fock": -0.1, "MP2": -1.4, "CCSD(T)": -1.1}, {"member": "Xe", "r²SCAN": -1.0, "LDA": -1.6, "PBE0": -0.9, "ωB97M-V": -0.8, "Hartree–Fock": 0.2, "MP2": -1.1, "CCSD(T)": -0.8}, {"member": "Cs", "r²SCAN": -2.3, "LDA": -2.9, "PBE0": -2.3, "ωB97M-V": -2.2, "Hartree–Fock": -1.0, "MP2": -2.4, "CCSD(T)": -2.1}, {"member": "Ba", "r²SCAN": -3.7, "LDA": -4.2, "PBE0": -3.6, "ωB97M-V": -3.5, "Hartree–Fock": -2.4, "MP2": -3.5, "CCSD(T)": -3.2}, {"member": "La", "r²SCAN": -5.4, "LDA": -6.0, "PBE0": -5.3, "ωB97M-V": -5.3, "Hartree–Fock": -4.0, "MP2": -5.3, "CCSD(T)": -5.0}, {"member": "Lu", "r²SCAN": -10.9, "LDA": -11.3, "PBE0": -10.8, "ωB97M-V": -10.7, "Hartree–Fock": -10.1, "MP2": -11.2, "CCSD(T)": -10.8}, {"member": "Hf", "r²SCAN": -10.7, "LDA": -11.1, "PBE0": -10.6, "ωB97M-V": -10.5, "Hartree–Fock": -10.0, "MP2": -11.1, "CCSD(T)": -10.7}, {"member": "Ta", "r²SCAN": -10.4, "LDA": -10.8, "PBE0": -10.3, "ωB97M-V": -10.2, "Hartree–Fock": -9.7, "MP2": -10.8, "CCSD(T)": -10.4}, {"member": "W", "r²SCAN": -9.9, "LDA": -10.4, "PBE0": -9.9, "ωB97M-V": -9.9, "Hartree–Fock": -9.1, "MP2": -10.3, "CCSD(T)": -10.0}, {"member": "Re", "r²SCAN": -9.5, "LDA": -10.0, "PBE0": -9.5, "ωB97M-V": -9.4, "Hartree–Fock": -8.8, "MP2": -9.3, "CCSD(T)": -9.2}, {"member": "Os", "r²SCAN": -9.4, "LDA": -9.9, "PBE0": -9.4, "ωB97M-V": -9.3, "Hartree–Fock": -8.7, "MP2": -9.4, "CCSD(T)": -9.2}, {"member": "Ir", "r²SCAN": -8.9, "LDA": -9.5, "PBE0": -9.0, "ωB97M-V": -8.9, "Hartree–Fock": -8.3, "MP2": -9.0, "CCSD(T)": -8.8}, {"member": "Pt", "r²SCAN": -7.9, "LDA": -8.3, "PBE0": -7.9, "ωB97M-V": -7.8, "Hartree–Fock": -7.3, "MP2": -7.9, "CCSD(T)": -7.7}, {"member": "Au", "r²SCAN": -6.1, "LDA": -6.6, "PBE0": -6.0, "ωB97M-V": -6.0, "Hartree–Fock": -5.5, "MP2": -6.0, "CCSD(T)": -5.8}, {"member": "Hg", "r²SCAN": -4.3, "LDA": -4.8, "PBE0": -4.2, "ωB97M-V": -4.1, "Hartree–Fock": -3.6, "MP2": -4.1, "CCSD(T)": -4.0}, {"member": "Tl", "r²SCAN": -3.6, "LDA": -4.2, "PBE0": -3.5, "ωB97M-V": -3.5, "Hartree–Fock": -2.6, "MP2": -3.6, "CCSD(T)": -3.4}, {"member": "Pb", "r²SCAN": -3.0, "LDA": -3.7, "PBE0": -3.0, "ωB97M-V": -2.9, "Hartree–Fock": -2.1, "MP2": -3.2, "CCSD(T)": -2.9}, {"member": "Bi", "r²SCAN": -2.6, "LDA": -3.2, "PBE0": -2.6, "ωB97M-V": -2.5, "Hartree–Fock": -1.5, "MP2": -2.7, "CCSD(T)": -2.4}], "agreement": {"margin": 0.5, "all methods but Hartree–Fock": {"on_each_member's_sign": {"agree": 69, "disagree": 0}, "on_each_pair's_order": {"agree": 2068, "disagree": 0, "too_close_to_tell": 278}}, "all methods": {"on_each_member's_sign": {"agree": 65, "disagree": 0, "too_close_to_tell": 4}, "on_each_pair's_order": {"agree": 2040, "disagree": 0, "too_close_to_tell": 306}}, "LDA against r²SCAN": {"on_each_member's_sign": {"agree": 69, "disagree": 0}, "on_each_pair's_order": {"agree": 2095, "disagree": 0, "too_close_to_tell": 251}, "mean_difference": -0.558, "mean_absolute_difference_as_percent_of_the_mean_size": 9.3, "mean_absolute_difference_in_changes_between_members_as_percent_of_their_mean_size": 3.1}, "PBE0 against r²SCAN": {"on_each_member's_sign": {"agree": 69, "disagree": 0}, "on_each_pair's_order": {"agree": 2108, "disagree": 0, "too_close_to_tell": 238}, "mean_difference": 0.0203, "mean_absolute_difference_as_percent_of_the_mean_size": 0.7, "mean_absolute_difference_in_changes_between_members_as_percent_of_their_mean_size": 2.1}, "ωB97M-V against r²SCAN": {"on_each_member's_sign": {"agree": 69, "disagree": 0}, "on_each_pair's_order": {"agree": 2101, "disagree": 0, "too_close_to_tell": 245}, "mean_difference": 0.0884, "mean_absolute_difference_as_percent_of_the_mean_size": 1.7, "mean_absolute_difference_in_changes_between_members_as_percent_of_their_mean_size": 3.0}, "MP2 against r²SCAN": {"on_each_member's_sign": {"agree": 69, "disagree": 0}, "on_each_pair's_order": {"agree": 2095, "disagree": 0, "too_close_to_tell": 251}, "mean_difference": -0.139, "mean_absolute_difference_as_percent_of_the_mean_size": 2.9, "mean_absolute_difference_in_changes_between_members_as_percent_of_their_mean_size": 5.0}, "CCSD(T) against r²SCAN": {"on_each_member's_sign": {"agree": 69, "disagree": 0}, "on_each_pair's_order": {"agree": 2094, "disagree": 0, "too_close_to_tell": 252}, "mean_difference": 0.114, "mean_absolute_difference_as_percent_of_the_mean_size": 2.1, "mean_absolute_difference_in_changes_between_members_as_percent_of_their_mean_size": 3.8}, "Hartree–Fock against r²SCAN": {"on_each_member's_sign": {"agree": 65, "disagree": 0, "too_close_to_tell": 4}, "on_each_pair's_order": {"agree": 2070, "disagree": 0, "too_close_to_tell": 276}, "mean_difference": 0.865, "mean_absolute_difference_as_percent_of_the_mean_size": 14.5, "mean_absolute_difference_in_changes_between_members_as_percent_of_their_mean_size": 8.4}}}, {"quantity": "the closest approach at 1000 eV, in Å", "methods_and_checks": [{"for": ["H", "He", "Li", "Be", "B", "C", "N", "O", "F", "Ne", "Na", "Mg", "Al", "Si", "P", "S", "Cl", "Ar", "K", "Ca", "Sc", "Ti", "V", "Cr", "Mn", "Fe", "Co", "Ni", "Cu", "Zn", "Ga", "Ge", "As", "Se", "Br", "Kr", "Rb", "Sr", "Y", "Zr", "Nb", "Mo", "Ru", "Rh", "Pd", "Ag", "Cd", "In", "Sb", "Te", "I", "Xe", "Cs", "Ba", "La", "Lu", "Hf", "Ta", "W", "Re", "Os", "Ir", "Pt", "Au", "Hg", "Tl", "Pb", "Bi"], "about": "All-electron calculations in PySCF, spin-unrestricted, with scalar relativity (spin-free X2C), Gaussian nuclei, density fitting and no spin–orbit coupling. The basis is Dyall's uncontracted all-electron triple-zeta one, to which we added even-tempered diffuse functions, and d and f functions in its gaps. It has no counterpoise correction. Of the functionals, r²SCAN is the main one, and only ωB97M-V has a term for dispersion. At each distance r²SCAN searched the spins and the numbers of filled σ, π, δ and φ orbitals, in the like double-zeta basis, with real orbitals and the symmetry C2v. It moved one electron at a time, tried the neighbouring distances' configurations and orbitals, and tried opposite spins on the two atoms. The other methods ranked up to twelve of its configurations within 2 eV of its lowest, in that basis. Its own lowest few and each of theirs were then run in the triple-zeta basis, where each method gives its lowest. They all start from r²SCAN's orbitals, so they can miss a state that it puts higher or lacks, as where Hartree–Fock would part the two spins further, or slide into another of the same symmetry. No solution's stability was tested, so one may be a saddle point, and too high. For each free atom, up to eight within 2 eV were run in every method. A d-block atom was also run from every high-spin filling of its s and d orbitals, and of their hybrids. Under about 100 eV, Hartree–Fock then made a like search of its own for the pair, and gives the lower of its two results. MP2 and CCSD(T) weren't run on that search's states. The turning point of a head-on collision with that energy in the centre-of-mass frame, by interpolating each method's energies. MP2 and CCSD(T) freeze the inner shells of heavy pairs. Hartree–Fock has no correlation, so it's also tallied apart. Pairs of noble gases missed our check against 26 curves of 14 pairs, which were fitted to the scattering of fast beams between 1954 and 1974, and mostly come from one review (Leonas, Sov. Phys. Usp. 15, 266 (1973)). At the middles of those curves, from 0.4 to 78 eV, r²SCAN's closest approach is off by a mean 5.4% (the mark was 5%, the signed mean is +3.7% and the worst 13%), CCSD(T)'s by 5.4% and the ZBL formula's by 9.7%. In its changes between pairs, of a mean 0.61 Å, r²SCAN is off by 21% (the mark was a third), with the right sign in 219 of the 222 over 0.1 Å. Other pairs are unchecked."}, {"for": ["Tc"], "about": "All-electron calculations in PySCF, spin-unrestricted, with scalar relativity (spin-free X2C), Gaussian nuclei, density fitting and no spin–orbit coupling. The basis is Dyall's uncontracted all-electron triple-zeta one, to which we added even-tempered diffuse functions, and d and f functions in its gaps. It has no counterpoise correction. Of the functionals, r²SCAN is the main one, and only ωB97M-V has a term for dispersion. At each distance r²SCAN searched the spins and the numbers of filled σ, π, δ and φ orbitals, in the like double-zeta basis, with real orbitals and the symmetry C2v. It moved one electron at a time, tried the neighbouring distances' configurations and orbitals, and tried opposite spins on the two atoms. The other methods ranked up to twelve of its configurations within 2 eV of its lowest, in that basis. Its own lowest few and each of theirs were then run in the triple-zeta basis, where each method gives its lowest. They all start from r²SCAN's orbitals, so they can miss a state that it puts higher or lacks, as where Hartree–Fock would part the two spins further, or slide into another of the same symmetry. No solution's stability was tested, so one may be a saddle point, and too high. For each free atom, up to eight within 2 eV were run in every method. A d-block atom was also run from every high-spin filling of its s and d orbitals, and of their hybrids. Under about 100 eV, Hartree–Fock then made a like search of its own for the pair, and gives the lower of its two results. MP2 and CCSD(T) weren't run on that search's states. Since r²SCAN doesn't keep Tc's d⁵s², every method, with MP2 and CCSD(T), was also run under about 15 eV from the free atoms' Hartree–Fock orbitals, with Tc in that state and any spins opposed, and gives its lowest result. The turning point of a head-on collision with that energy in the centre-of-mass frame, by interpolating each method's energies. MP2 and CCSD(T) freeze the inner shells of heavy pairs. Hartree–Fock has no correlation, so it's also tallied apart. Pairs of noble gases missed our check against 26 curves of 14 pairs, which were fitted to the scattering of fast beams between 1954 and 1974, and mostly come from one review (Leonas, Sov. Phys. Usp. 15, 266 (1973)). At the middles of those curves, from 0.4 to 78 eV, r²SCAN's closest approach is off by a mean 5.4% (the mark was 5%, the signed mean is +3.7% and the worst 13%), CCSD(T)'s by 5.4% and the ZBL formula's by 9.7%. In its changes between pairs, of a mean 0.61 Å, r²SCAN is off by 21% (the mark was a third), with the right sign in 219 of the 222 over 0.1 Å. Other pairs are unchecked."}], "members": [{"member": "H", "r²SCAN": 0.19, "LDA": 0.19, "PBE0": 0.19, "ωB97M-V": 0.19, "Hartree–Fock": 0.191, "MP2": 0.19, "CCSD(T)": 0.19}, {"member": "He", "r²SCAN": 0.27, "LDA": 0.27, "PBE0": 0.27, "ωB97M-V": 0.27, "Hartree–Fock": 0.27, "MP2": 0.27, "CCSD(T)": 0.27}, {"member": "Li", "r²SCAN": 0.321, "LDA": 0.321, "PBE0": 0.321, "ωB97M-V": 0.321, "Hartree–Fock": 0.322, "MP2": 0.321, "CCSD(T)": 0.321}, {"member": "Be", "r²SCAN": 0.356, "LDA": 0.355, "PBE0": 0.356, "ωB97M-V": 0.356, "Hartree–Fock": 0.356, "MP2": 0.356, "CCSD(T)": 0.356}, {"member": "B", "r²SCAN": 0.382, "LDA": 0.382, "PBE0": 0.382, "ωB97M-V": 0.382, "Hartree–Fock": 0.383, "MP2": 0.382, "CCSD(T)": 0.382}, {"member": "C", "r²SCAN": 0.405, "LDA": 0.405, "PBE0": 0.405, "ωB97M-V": 0.405, "Hartree–Fock": 0.406, "MP2": 0.405, "CCSD(T)": 0.405}, {"member": "N", "r²SCAN": 0.427, "LDA": 0.426, "PBE0": 0.427, "ωB97M-V": 0.427, "Hartree–Fock": 0.427, "MP2": 0.427, "CCSD(T)": 0.427}, {"member": "O", "r²SCAN": 0.446, "LDA": 0.445, "PBE0": 0.446, "ωB97M-V": 0.446, "Hartree–Fock": 0.447, "MP2": 0.446, "CCSD(T)": 0.446}, {"member": "F", "r²SCAN": 0.465, "LDA": 0.464, "PBE0": 0.465, "ωB97M-V": 0.465, "Hartree–Fock": 0.465, "MP2": 0.465, "CCSD(T)": 0.465}, {"member": "Ne", "r²SCAN": 0.482, "LDA": 0.481, "PBE0": 0.481, "ωB97M-V": 0.482, "Hartree–Fock": 0.482, "MP2": 0.482, "CCSD(T)": 0.482}, {"member": "Na", "r²SCAN": 0.495, "LDA": 0.494, "PBE0": 0.495, "ωB97M-V": 0.495, "Hartree–Fock": 0.495, "MP2": 0.495, "CCSD(T)": 0.495}, {"member": "Mg", "r²SCAN": 0.507, "LDA": 0.506, "PBE0": 0.507, "ωB97M-V": 0.507, "Hartree–Fock": 0.507, "MP2": 0.507, "CCSD(T)": 0.507}, {"member": "Al", "r²SCAN": 0.517, "LDA": 0.516, "PBE0": 0.517, "ωB97M-V": 0.518, "Hartree–Fock": 0.518, "MP2": 0.517, "CCSD(T)": 0.518}, {"member": "Si", "r²SCAN": 0.528, "LDA": 0.527, "PBE0": 0.528, "ωB97M-V": 0.528, "Hartree–Fock": 0.528, "MP2": 0.528, "CCSD(T)": 0.528}, {"member": "P", "r²SCAN": 0.538, "LDA": 0.537, "PBE0": 0.538, "ωB97M-V": 0.538, "Hartree–Fock": 0.539, "MP2": 0.538, "CCSD(T)": 0.538}, {"member": "S", "r²SCAN": 0.547, "LDA": 0.546, "PBE0": 0.547, "ωB97M-V": 0.547, "Hartree–Fock": 0.548, "MP2": 0.547, "CCSD(T)": 0.548}, {"member": "Cl", "r²SCAN": 0.557, "LDA": 0.555, "PBE0": 0.557, "ωB97M-V": 0.557, "Hartree–Fock": 0.558, "MP2": 0.557, "CCSD(T)": 0.557}, {"member": "Ar", "r²SCAN": 0.567, "LDA": 0.565, "PBE0": 0.567, "ωB97M-V": 0.567, "Hartree–Fock": 0.568, "MP2": 0.567, "CCSD(T)": 0.567}, {"member": "K", "r²SCAN": 0.575, "LDA": 0.573, "PBE0": 0.575, "ωB97M-V": 0.575, "Hartree–Fock": 0.576, "MP2": 0.575, "CCSD(T)": 0.575}, {"member": "Ca", "r²SCAN": 0.581, "LDA": 0.58, "PBE0": 0.581, "ωB97M-V": 0.581, "Hartree–Fock": 0.583, "MP2": 0.582, "CCSD(T)": 0.582}, {"member": "Sc", "r²SCAN": 0.587, "LDA": 0.585, "PBE0": 0.587, "ωB97M-V": 0.587, "Hartree–Fock": 0.588, "MP2": 0.587, "CCSD(T)": 0.587}, {"member": "Ti", "r²SCAN": 0.591, "LDA": 0.59, "PBE0": 0.591, "ωB97M-V": 0.591, "Hartree–Fock": 0.592, "MP2": 0.591, "CCSD(T)": 0.592}, {"member": "V", "r²SCAN": 0.595, "LDA": 0.593, "PBE0": 0.595, "ωB97M-V": 0.595, "Hartree–Fock": 0.596, "MP2": 0.595, "CCSD(T)": 0.595}, {"member": "Cr", "r²SCAN": 0.597, "LDA": 0.596, "PBE0": 0.597, "ωB97M-V": 0.597, "Hartree–Fock": 0.598, "MP2": 0.598, "CCSD(T)": 0.598}, {"member": "Mn", "r²SCAN": 0.599, "LDA": 0.598, "PBE0": 0.599, "ωB97M-V": 0.6, "Hartree–Fock": 0.601, "MP2": 0.6, "CCSD(T)": 0.6}, {"member": "Fe", "r²SCAN": 0.601, "LDA": 0.6, "PBE0": 0.601, "ωB97M-V": 0.601, "Hartree–Fock": 0.602, "MP2": 0.601, "CCSD(T)": 0.601}, {"member": "Co", "r²SCAN": 0.603, "LDA": 0.601, "PBE0": 0.602, "ωB97M-V": 0.603, "Hartree–Fock": 0.603, "MP2": 0.603, "CCSD(T)": 0.603}, {"member": "Ni", "r²SCAN": 0.605, "LDA": 0.604, "PBE0": 0.605, "ωB97M-V": 0.605, "Hartree–Fock": 0.605, "MP2": 0.605, "CCSD(T)": 0.605}, {"member": "Cu", "r²SCAN": 0.608, "LDA": 0.607, "PBE0": 0.608, "ωB97M-V": 0.608, "Hartree–Fock": 0.608, "MP2": 0.608, "CCSD(T)": 0.608}, {"member": "Zn", "r²SCAN": 0.613, "LDA": 0.612, "PBE0": 0.612, "ωB97M-V": 0.613, "Hartree–Fock": 0.613, "MP2": 0.612, "CCSD(T)": 0.612}, {"member": "Ga", "r²SCAN": 0.617, "LDA": 0.616, "PBE0": 0.617, "ωB97M-V": 0.617, "Hartree–Fock": 0.618}, {"member": "Ge", "r²SCAN": 0.623, "LDA": 0.622, "PBE0": 0.623, "ωB97M-V": 0.623, "Hartree–Fock": 0.623}, {"member": "As", "r²SCAN": 0.629, "LDA": 0.628, "PBE0": 0.629, "ωB97M-V": 0.629, "Hartree–Fock": 0.63, "MP2": 0.629, "CCSD(T)": 0.629}, {"member": "Se", "r²SCAN": 0.636, "LDA": 0.635, "PBE0": 0.636, "ωB97M-V": 0.636, "Hartree–Fock": 0.637, "MP2": 0.636, "CCSD(T)": 0.636}, {"member": "Br", "r²SCAN": 0.643, "LDA": 0.642, "PBE0": 0.643, "ωB97M-V": 0.643, "Hartree–Fock": 0.644, "MP2": 0.643, "CCSD(T)": 0.643}, {"member": "Kr", "r²SCAN": 0.652, "LDA": 0.651, "PBE0": 0.652, "ωB97M-V": 0.652, "Hartree–Fock": 0.653, "MP2": 0.652, "CCSD(T)": 0.652}, {"member": "Rb", "r²SCAN": 0.659, "LDA": 0.658, "PBE0": 0.659, "ωB97M-V": 0.659, "Hartree–Fock": 0.661, "MP2": 0.659, "CCSD(T)": 0.659}, {"member": "Sr", "r²SCAN": 0.665, "LDA": 0.664, "PBE0": 0.665, "ωB97M-V": 0.665, "Hartree–Fock": 0.667, "MP2": 0.665, "CCSD(T)": 0.666}, {"member": "Y", "r²SCAN": 0.67, "LDA": 0.669, "PBE0": 0.67, "ωB97M-V": 0.67, "Hartree–Fock": 0.672, "MP2": 0.671, "CCSD(T)": 0.671}, {"member": "Zr", "r²SCAN": 0.675, "LDA": 0.673, "PBE0": 0.675, "ωB97M-V": 0.675, "Hartree–Fock": 0.676, "MP2": 0.675, "CCSD(T)": 0.675}, {"member": "Nb", "r²SCAN": 0.679, "LDA": 0.678, "PBE0": 0.679, "ωB97M-V": 0.679, "Hartree–Fock": 0.68, "MP2": 0.679, "CCSD(T)": 0.68}, {"member": "Mo", "r²SCAN": 0.683, "LDA": 0.682, "PBE0": 0.683, "ωB97M-V": 0.683, "Hartree–Fock": 0.685, "MP2": 0.684, "CCSD(T)": 0.684}, {"member": "Tc", "r²SCAN": 0.687, "LDA": 0.685, "PBE0": 0.686, "ωB97M-V": 0.687, "Hartree–Fock": 0.688, "MP2": 0.687, "CCSD(T)": 0.687}, {"member": "Ru", "r²SCAN": 0.69, "LDA": 0.688, "PBE0": 0.689, "ωB97M-V": 0.69, "Hartree–Fock": 0.691, "MP2": 0.69, "CCSD(T)": 0.69}, {"member": "Rh", "r²SCAN": 0.692, "LDA": 0.691, "PBE0": 0.692, "ωB97M-V": 0.692, "Hartree–Fock": 0.694, "MP2": 0.693, "CCSD(T)": 0.693}, {"member": "Pd", "r²SCAN": 0.695, "LDA": 0.694, "PBE0": 0.695, "ωB97M-V": 0.696, "Hartree–Fock": 0.696, "MP2": 0.696, "CCSD(T)": 0.696}, {"member": "Ag", "r²SCAN": 0.699, "LDA": 0.697, "PBE0": 0.698, "ωB97M-V": 0.699, "Hartree–Fock": 0.7, "MP2": 0.699, "CCSD(T)": 0.699}, {"member": "Cd", "r²SCAN": 0.702, "LDA": 0.701, "PBE0": 0.702, "ωB97M-V": 0.702, "Hartree–Fock": 0.703}, {"member": "In", "r²SCAN": 0.705, "LDA": 0.703, "PBE0": 0.704, "ωB97M-V": 0.705, "Hartree–Fock": 0.706}, {"member": "Sb", "r²SCAN": 0.712, "LDA": 0.71, "PBE0": 0.711, "ωB97M-V": 0.712, "Hartree–Fock": 0.714}, {"member": "Te", "r²SCAN": 0.715, "LDA": 0.713, "PBE0": 0.715, "ωB97M-V": 0.715, "Hartree–Fock": 0.717}, {"member": "I", "r²SCAN": 0.717, "LDA": 0.716, "PBE0": 0.717, "ωB97M-V": 0.718, "Hartree–Fock": 0.72}, {"member": "Xe", "r²SCAN": 0.72, "LDA": 0.718, "PBE0": 0.72, "ωB97M-V": 0.721, "Hartree–Fock": 0.723, "MP2": 0.72, "CCSD(T)": 0.721}, {"member": "Cs", "r²SCAN": 0.721, "LDA": 0.719, "PBE0": 0.721, "ωB97M-V": 0.721, "Hartree–Fock": 0.724, "MP2": 0.721, "CCSD(T)": 0.722}, {"member": "Ba", "r²SCAN": 0.72, "LDA": 0.718, "PBE0": 0.72, "ωB97M-V": 0.721, "Hartree–Fock": 0.723, "MP2": 0.721, "CCSD(T)": 0.722}, {"member": "La", "r²SCAN": 0.718, "LDA": 0.716, "PBE0": 0.718, "ωB97M-V": 0.718, "Hartree–Fock": 0.721, "MP2": 0.719, "CCSD(T)": 0.72}, {"member": "Lu", "r²SCAN": 0.709, "LDA": 0.708, "PBE0": 0.709, "ωB97M-V": 0.709, "Hartree–Fock": 0.709}, {"member": "Hf", "r²SCAN": 0.713, "LDA": 0.711, "PBE0": 0.712, "ωB97M-V": 0.713, "Hartree–Fock": 0.713, "MP2": 0.712, "CCSD(T)": 0.712}, {"member": "Ta", "r²SCAN": 0.716, "LDA": 0.715, "PBE0": 0.716, "ωB97M-V": 0.717, "Hartree–Fock": 0.717, "MP2": 0.716, "CCSD(T)": 0.716}, {"member": "W", "r²SCAN": 0.721, "LDA": 0.719, "PBE0": 0.721, "ωB97M-V": 0.721, "Hartree–Fock": 0.721, "MP2": 0.72, "CCSD(T)": 0.72}, {"member": "Re", "r²SCAN": 0.725, "LDA": 0.723, "PBE0": 0.725, "ωB97M-V": 0.725, "Hartree–Fock": 0.726}, {"member": "Os", "r²SCAN": 0.728, "LDA": 0.727, "PBE0": 0.728, "ωB97M-V": 0.729, "Hartree–Fock": 0.729}, {"member": "Ir", "r²SCAN": 0.732, "LDA": 0.731, "PBE0": 0.732, "ωB97M-V": 0.732, "Hartree–Fock": 0.733}, {"member": "Pt", "r²SCAN": 0.736, "LDA": 0.735, "PBE0": 0.736, "ωB97M-V": 0.737, "Hartree–Fock": 0.737}, {"member": "Au", "r²SCAN": 0.741, "LDA": 0.74, "PBE0": 0.741, "ωB97M-V": 0.741, "Hartree–Fock": 0.742}, {"member": "Hg", "r²SCAN": 0.746, "LDA": 0.744, "PBE0": 0.746, "ωB97M-V": 0.746, "Hartree–Fock": 0.747}, {"member": "Tl", "r²SCAN": 0.75, "LDA": 0.748, "PBE0": 0.75, "ωB97M-V": 0.75, "Hartree–Fock": 0.751}, {"member": "Pb", "r²SCAN": 0.754, "LDA": 0.753, "PBE0": 0.754, "ωB97M-V": 0.754, "Hartree–Fock": 0.756}, {"member": "Bi", "r²SCAN": 0.759, "LDA": 0.757, "PBE0": 0.758, "ωB97M-V": 0.759, "Hartree–Fock": 0.76}], "agreement": {"margin": 0.005, "all methods but Hartree–Fock": {"on_each_member's_sign": {"agree": 69, "disagree": 0}, "on_each_pair's_order": {"agree": 2265, "disagree": 0, "too_close_to_tell": 81}}, "all methods": {"on_each_member's_sign": {"agree": 69, "disagree": 0}, "on_each_pair's_order": {"agree": 2261, "disagree": 0, "too_close_to_tell": 85}}, "LDA against r²SCAN": {"on_each_member's_sign": {"agree": 69, "disagree": 0}, "on_each_pair's_order": {"agree": 2266, "disagree": 0, "too_close_to_tell": 80}, "mean_difference": -0.00126, "mean_absolute_difference_as_percent_of_the_mean_size": 0.2, "mean_absolute_difference_in_changes_between_members_as_percent_of_their_mean_size": 0.4}, "PBE0 against r²SCAN": {"on_each_member's_sign": {"agree": 69, "disagree": 0}, "on_each_pair's_order": {"agree": 2268, "disagree": 0, "too_close_to_tell": 78}, "mean_difference": -0.000145, "mean_absolute_difference_as_percent_of_the_mean_size": 0.0, "mean_absolute_difference_in_changes_between_members_as_percent_of_their_mean_size": 0.2}, "ωB97M-V against r²SCAN": {"on_each_member's_sign": {"agree": 69, "disagree": 0}, "on_each_pair's_order": {"agree": 2268, "disagree": 0, "too_close_to_tell": 78}, "mean_difference": 0.00013, "mean_absolute_difference_as_percent_of_the_mean_size": 0.0, "mean_absolute_difference_in_changes_between_members_as_percent_of_their_mean_size": 0.2}, "MP2 against r²SCAN": {"on_each_member's_sign": {"agree": 52, "disagree": 0}, "on_each_pair's_order": {"agree": 1281, "disagree": 0, "too_close_to_tell": 45}, "mean_difference": 0.000115, "mean_absolute_difference_as_percent_of_the_mean_size": 0.0, "mean_absolute_difference_in_changes_between_members_as_percent_of_their_mean_size": 0.3}, "CCSD(T) against r²SCAN": {"on_each_member's_sign": {"agree": 52, "disagree": 0}, "on_each_pair's_order": {"agree": 1281, "disagree": 0, "too_close_to_tell": 45}, "mean_difference": 0.000288, "mean_absolute_difference_as_percent_of_the_mean_size": 0.1, "mean_absolute_difference_in_changes_between_members_as_percent_of_their_mean_size": 0.5}, "Hartree–Fock against r²SCAN": {"on_each_member's_sign": {"agree": 69, "disagree": 0}, "on_each_pair's_order": {"agree": 2262, "disagree": 0, "too_close_to_tell": 84}, "mean_difference": 0.00106, "mean_absolute_difference_as_percent_of_the_mean_size": 0.2, "mean_absolute_difference_in_changes_between_members_as_percent_of_their_mean_size": 0.6}}}]}